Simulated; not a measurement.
{"step": "Si2Cl6* → 2 SiCl3*", "covered_by": "Ta*, 27 in the cell, or 17.7 a nm²", "face": "TaSi₂(10-12)", "about": "Part of a network of reactions for the thermal atomic layer deposition of TaSi2 on itself. The slab was cut from the crystal at rev-vdW-DF2's lattice (a = 4.800, c = 6.586 Å), and is 7.6 Å thick, with its lowest 52% of atoms held and Si outermost. In rev-vdW-DF2 it had the lowest surface energy of 24 endings of 6 low-index faces that aren't polar, each in its smallest cell, at chemical potentials midway between those of the film's equilibria with its two neighbouring solids. In rev-vdW-DF2's tests of this slab with Cl, CO and an adatom, a finer k-mesh than the energies' moved an energy of adsorption by up to 0.009 eV (0.6%), a wider cell (where the site was the same) by 0.01 eV (0.7%), and more held layers by 0.06 eV (3.8%), where the percentages are of those energies' mean size.", "method": "Plane-wave PAW DFT in our DFT code. rev-vdW-DF2 made the structures and vibrations, from starts that learned potentials proposed, and r²SCAN+rVV10, optB88-vdW and RPBE are single points on those structures. optB88-vdW is close kin to rev-vdW-DF2, so their agreement shows little. RPBE has no dispersion, so it binds large fragments too weakly, to the slab and to each other. A star marks what is adsorbed. Energies are electronic, with no zero-point energy unless they say so. PET-MAD ran with D3 dispersion. The slab is Ta27Si60, with its lowest 45 atoms held, in a cell of 1.53 nm² by 30 Å, with a dipole correction. Its k-mesh is 2×2 shifted for structures and 3×3 shifted for energies, which are extrapolated from a Gaussian smearing of 0.2 eV. Each energy had a search for lower electronic states. rev-vdW-DF2's also tested for a magnet, and the other methods have spin only where it found one. In a bond or a structure the slab's atoms are marked (s) and the layer's (l), and z is from the slab's highest atom under the layer alone. Atoms count as bonded within 1.22 times the sum of their covalent radii plus 0.1 Å, and hollows of different stacking aren't told apart. Wavenumbers are with the slab held still, so by the reduced mass the stretch of a bond to one of its atoms is too low, by up to about half where that atom is much the lighter. The layer is held still too, so the stretch of a heavy atom's bond to one of its light atoms can be several times too low. The layer serves as the surface. Its atoms stay near their places in the lowest arrangement found in which all touch the slab, and none of the slab's moves by over about 1.8 Å. Each energy is taken against that layer alone. Whatever the equation names is added to the whole layer. Whether such a layer would form, or last at a process's temperature, isn't tested here. Each reactant and product is at its lowest found, in a cell of its own with the whole layer. But Si2Cl6* was sought by landing the free molecule, so a lower form may lie behind a barrier. A path may pass through such a form, and the values still count from the given one.", "the_layer_alone_in_rev-vdW-DF2": {"copies_by_their_bonds": {"Ta to 1 Si": 9, "Ta to 3 Si and 1 Ta": 4, "Ta to 3 Si and 2 Ta": 3, "Ta to 2 Si and 1 Ta": 3, "Ta to 4 Si and 3 Ta": 3, "Ta to 5 Si and 2 Ta": 3, "Ta to 2 Si": 2}, "contacts_of_bonding_length_between_copies": {"Ta–Ta": 88}, "it_rebuilds_the_face": "It moves atoms of the slab by up to about 1.7 Å."}, "search": "The learned potential PET-MAD began 36 scans and 80 guesses with the bonds half made, and refined the lowest. DFT tried 4 of its lowest paths, and a lower one may exist. Moves between sites are taken to be faster than the step.", "known_errors": ["Against 15 barriers of small molecules on Ru, Rh, Ir and NiAl, derived from measurements (three are those of functionals that match molecular beams, one of them RPBE), the mean absolute error was 0.41 eV (46% of the mean size) in rev-vdW-DF2, 0.50 (55%) in r²SCAN+rVV10, 0.35 (39%) in optB88-vdW and 0.16 (18%) in RPBE. On average rev-vdW-DF2 put the 7 from the gas 0.56 eV (77%) too low, the 5 splittings on the surface 0.29 eV (31%) too low and the 3 recombinations 0.28 eV (22%) too high. In rev-vdW-DF2, 29 differences between them of over 0.2 eV (0.87 on average) were 58% off, and 86% had the right sign. So rev-vdW-DF2 missed our pass mark (0.2 eV and 25%, with differences under 50% off and 85% right in sign). RPBE met it. Trends between faces are barely tested. No measured case had a halogen, a precursor or a large ligand, or was on Mo or a silicide.", "That check is of clean faces. Among spectators only two values were checked, water's binding among O on Ru and CO's barrier to burning among O on Rh (with 0.44 of a layer, against the measured 0.5), and the mean absolute error was 0.18 eV (20% of the mean size) in rev-vdW-DF2, 0.33 (37%) in r²SCAN+rVV10, 0.18 (21%) in optB88-vdW and 0.27 (30%) in RPBE. These are too few for a pass.", "A lower arrangement may exist. A fragment that is no step's reactant has seldom had such a start.", "Of 161 random states and tops on covered faces, a search twice as long from another seed found one lower by over 0.1 eV for 29 (18%), by 1.12 eV at most, and only a higher one for 25. It found one for 1 of the 2 that had none.", "In 14 random cases with no spin in the narrower cells, VASP's r²SCAN+rVV10 gave the saddles' heights over their two ends within 0.008 eV of this program's on average (1.0% of their mean size), and 0.04 eV at worst."], "outcome": "On the lowest proposed path DFT couldn't converge this step's saddle, so the barrier is only an estimate, which may be too high or too low. The top is no stationary point: DFT relaxed it with its reacting coordinates held where PET-MAD's path was highest, and with springs on any other bond within the adsorbate that was about to part. Its distances from the slab were held too, as a first relaxation slid away from that point or was otherwise unsound. ", "top_above_the_free_molecule_eV": {"clean": {"rev-vdW-DF2": 0.09, "r²SCAN+rVV10": 0.37, "optB88-vdW": -0.01, "RPBE": 1.67}}, "in_rev-vdW-DF2": {"apart": {}, "at_the_top": {"bonds_to_the_slab_Å": {"Cl3–Ta(l)": [2.59], "Cl4–Ta(l)": [2.5], "Cl7–Ta(l)": [2.53]}, "own_bonds_Å": {"Cl1–Si2": 2.11, "Si2–Cl3": 2.35, "Si2–Cl4": 2.6, "Si2–Si5": 2.46, "Si5–Cl6": 2.09, "Si5–Cl7": 2.26, "Si5–Cl8": 2.07}, "bader_charge_e": -1.31, "bader_charges_e": {"Cl1": -0.71, "Si2": 1.23, "Cl3": -0.68, "Cl4": -0.63, "Si5": 1.68, "Cl6": -0.76, "Cl7": -0.72, "Cl8": -0.71}, "work_function_eV": {"the_layer_alone": 4.36, "with_it": 4.91}, "wavenumbers_cm-1": "64i 41i 17i 17 35 42 48 62 71 77 89 100 113 145 160 175 189 212 247 272 375 456 467 530", "structure_Å": "Cl1 0.00 0.00 7.26; Si2 -0.53 -0.24 5.24; Cl3 0.86 1.40 4.31; Cl4 0.96 -2.32 4.76; Si5 -2.70 0.92 5.38; Cl6 -4.02 -0.61 4.83; Cl7 -2.91 2.55 3.84; Cl8 -3.50 1.82 7.06; Ta(l) 1.28 0.97 1.79; Ta(l) 0.77 -2.52 2.27; Ta(l) -2.43 1.84 1.46"}}, "notes": ["Si2Cl6* has no energy on this layer, as no state was found in which both stay whole.", "The two faces' tops are bound in unlike ways, so their difference includes a change of path."], "run_times": ["a search for a fragment's layers with the learned potential PET-MAD (117 atoms): 2,686 s on 16 vCPUs (AMD EPYC).", "anneals by molecular dynamics, and relaxations with a learned potential, and not DFT (114 atoms): 105 s on one shared H100.", "relaxations with a learned potential, and not DFT (114 atoms): 2 s on one shared H100.", "rev-vdW-DF2 relaxation of a slab in our DFT code, 5 runs (114 atoms): 230 to 279 s each on 16 vCPUs (AMD EPYC).", "rev-vdW-DF2 single point on a slab in our DFT code, with a search for lower electronic states, 2 runs (114 atoms): 63 to 702 s each on 16 vCPUs (AMD EPYC).", "a search for a fragment's poses with the learned potential PET-MAD (122 atoms): 2,621 s on 16 vCPUs (Intel Xeon).", "a search for a step's saddles with the learned potential PET-MAD (122 atoms): 4,802 s on 16 vCPUs (AMD EPYC).", "rev-vdW-DF2 search for a saddle and its ends in our DFT code, with the learned potential PET-MAD choosing the steps (122 atoms): 15,509 s on 16 vCPUs (Intel Xeon).", "a run of our DFT code that needed more memory, 2 runs (114 to 122 atoms): 185 to 267 s each on 16 vCPUs (AMD EPYC, Intel Xeon).", "rev-vdW-DF2 single point on a slab in our DFT code, with a search for lower electronic states, 2 runs (114 to 122 atoms): 355 to 810 s each on 32 vCPUs (AMD EPYC, Intel Xeon).", "r²SCAN+rVV10 single point on a slab in our DFT code, with a search for lower electronic states, 2 runs (114 to 122 atoms): 628 to 875 s each on 16 vCPUs (Intel Xeon).", "optB88-vdW single point on a slab in our DFT code, with a search for lower electronic states, 2 runs (114 to 122 atoms): 185 to 319 s each on 16 vCPUs (AMD EPYC, Intel Xeon).", "RPBE single point on a slab in our DFT code, with a search for lower electronic states, 2 runs (114 to 122 atoms): 110 to 133 s each on 16 vCPUs (AMD EPYC).", "rev-vdW-DF2 relaxation of a held top in our DFT code, with the learned potential PET-MAD choosing the steps (122 atoms): 1,918 s on 16 vCPUs (Intel Xeon).", "rev-vdW-DF2 force constants of an adsorbate by finite differences in our DFT code, 2 runs (122 atoms): 828 to 4,207 s each on 16 vCPUs (AMD EPYC, Intel Xeon)."]}